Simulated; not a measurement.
{"formula": "LaSb3S6", "space_group": "P2_1/m", "property": "relaxed structure and formation energy", "method": {"name": "r²SCAN+rVV10", "program": "dft", "known_error": "On crystals of molecules or chains in our tests, it missed measured formation enthalpies by 0.07 eV per atom and volumes by 3% on average. Its competing phases and elements may have used any of our builds. Put on one zero, their energies agreed within 0.13 meV per atom in nine of ten, but about one magnetic run in fifty ended in another state."}, "notes": ["The values with spin–orbit coupling rest on a further run, with no atom moved. All the others leave it out.", "The hull is built from a list of measured and predicted phases of these elements, in the same method. Most of those were relaxed by a learned potential and then loosely by DFT, which in a few left the potential's cell as it was.", "A label such as Sb1 counts that element's sites, in the structure's order.", "The formation energy is relative to double hcp La, rhombohedral Sb and orthorhombic S₈.", "Our list of phases has no other structure of this formula, so none was compared.", "Without spin–orbit coupling, a narrow gap in r²SCAN+rVV10 of a compound of Sb, Te, Hg or Tl can be too wide as well as too narrow."], "values": {"formation_energy_eV_per_atom": -0.87, "energy_above_hull_meV_per_atom": 4, "cohesive_energy_eV_per_atom": 3.98, "band_gap_eV": 1.11, "gap_is_direct": false, "least_direct_gap_eV": 1.15, "density_g_per_cm3": 4.52, "volume_Å3_per_atom": 25.56, "magnetic_order": "none", "formation_energy_with_spin_orbit_eV_per_atom": -0.863, "band_gap_with_spin_orbit_eV": 1.08, "least_direct_gap_with_spin_orbit_eV": 1.12, "dimensions_of_bonding": 1, "is_polar": false, "nearest_neighbours_Å": {"Sb–S": 2.45, "La–S": 2.92}, "neighbours": {"La": "8 S at 2.92 to 3.08 Å", "Sb1 and Sb2": "6 S (3 at 2.46 to 2.55 and 3 at 3.13 to 3.21 Å) [SbS₃ trigonal pyramid]", "Sb3": "5 S (1 at 2.45, 2 at 2.69 and 2 at 2.88 Å) [1 more S at 3.41 Å]", "S1": "3 Sb (1 at 2.54 and 2 at 2.69 Å)", "S2": "2 Sb at 2.55 Å (100° apart) and 1 La at 3.08 Å", "S3": "4 Sb (2 at 2.54, 1 at 3.19 and 1 at 3.21 Å, the nearest two 100° apart)", "S4": "3 Sb (1 at 2.46 and 2 at 3.17 Å) and 2 La at 2.96 Å", "S5": "3 Sb (1 at 2.45 and 2 at 3.13 Å) and 2 La at 2.98 Å", "S6": "2 Sb at 2.88 Å and 3 La (2 at 2.92 and 1 at 2.98 Å)"}, "shortest_distances_of_other_pairs_Å": {"La–La": 3.9, "Sb–Sb": 3.9}, "lowest_mixture_of_other_formulas": [{"formula": "Sb2S3", "space_group": "Pnma", "share_of_atoms": 0.75, "formation_energy_eV_per_atom": -0.319, "structure_is_from": "the Materials Project"}, {"formula": "La2S3", "space_group": "Pnma", "share_of_atoms": 0.25, "formation_energy_eV_per_atom": -2.538, "structure_is_from": "the Materials Project"}], "energy_above_that_mixture_meV_per_atom": 4}, "structure": {"cell": {"a": 11.449, "b": 3.902, "c": 11.624, "beta": 100.1}, "sites": [["La", "2e", 0.1858, 0.25, 0.0255], ["Sb", "2e", 0.336, 0.25, 0.4172], ["Sb", "2e", 0.5838, 0.25, 0.1634], ["Sb", "2e", 0.9718, 0.25, 0.6979], ["S", "2e", 0.122, 0.25, 0.4484], ["S", "2e", 0.272, 0.25, 0.7894], ["S", "2e", 0.62, 0.25, 0.4417], ["S", "2e", 0.6176, 0.25, 0.96], ["S", "2e", 0.7873, 0.25, 0.7774], ["S", "2e", 0.9604, 0.25, 0.121]], "relaxed_in": "r²SCAN+rVV10", "before_relaxation": {"source": "a calculated one from the Open Quantum Materials Database", "space_group": "P2_1/m", "cell": {"a": 11.708, "b": 3.935, "c": 11.937, "beta": 104.03}, "sites": [["La", "2e", 0.1873, 0.25, 0.0314], ["Sb", "2e", 0.3367, 0.25, 0.4267], ["Sb", "2e", 0.5972, 0.25, 0.1532], ["Sb", "2e", 0.9641, 0.25, 0.7069], ["S", "2e", 0.1235, 0.25, 0.4444], ["S", "2e", 0.2569, 0.25, 0.7993], ["S", "2e", 0.6104, 0.25, 0.4309], ["S", "2e", 0.6153, 0.25, 0.9494], ["S", "2e", 0.7795, 0.25, 0.7741], ["S", "2e", 0.9652, 0.25, 0.113]]}}, "notes_on_the_results": {"notes": ["DFT reaches this structure both by itself and after a learned potential has taken the relaxation's first steps. No distortion of lower symmetry was looked for, except any that an order of spins or orbitals brings, so the crystal may be unstable against one.", "Through its 8 S, La shares faces with 2 La, edges with 2 La and 7 Sb, and corners with 6 Sb. Through its 6 S, Sb1 shares edges with 1 La and 6 Sb, and corners with 2 La and 3 Sb (Sb–S–Sb 88 to 129°). Through its 6 S, Sb2 shares edges with 3 La and 4 Sb, and corners with 2 La and 3 Sb (Sb–S–Sb 88 to 129°). Through its 5 S, Sb3 shares edges with 3 La and 4 Sb, and corners with 2 La.", "The strongest bonds, judged by their lengths, form chains, and the shortest contact between those is Sb–S at 3.17 Å.", "No moments survive from a start with parallel spins.", "The band gap is indirect, from a point near k = (0.22, 0, 0.28) to the zone-boundary point k = (0.5, 0, 0). At their nearest, the two edges' k-points lie 0.20 Å⁻¹ apart. The least direct gap lies at a point near k = (0.33, 0, 0.11). Here k is in the reciprocal axes of the conventional cell."]}, "run_times": {"relaxation_and_ground_state": ["The learned potential PET-MAD, first guess at the structure, which DFT may not use (20 atoms): 14 s on 4 vCPUs (Intel Xeon).", "r²SCAN+rVV10 single point, 3 runs (20 atoms): from 17 s (18 k-points, spin-polarised) to 27 s (20 k-points, spin-polarised) on 4 vCPUs (Intel Xeon), summing to 68 s.", "r²SCAN+rVV10 relaxation, 4 runs (20 atoms): from 16 s (16 k-points, 4 steps) to 44 s (90 k-points, 2 steps) on 4 vCPUs (Intel Xeon), summing to 2.2 min.", "r²SCAN+rVV10 single point with band energies, 3 runs (20 atoms, 20 k-points): from 8 s (bands at 11 k-points) to 20 s (bands at 49 k-points) on 16 vCPUs (AMD EPYC), summing to 42 s.", "r²SCAN+rVV10+SOC single point with band energies (20 atoms, 16 k-points, bands at 14 k-points): 27 s on 16 vCPUs (AMD EPYC).", "Together these used 33 vCPU-minutes."]}}